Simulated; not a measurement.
{"formula": "GaVF6", "space_group": "R-3", "property": "dielectric response", "method": {"name": "r²SCAN+U (U = 1 eV on V) finite displacements for the vibrations and the Born charges, by forces and Berry phases, and HSE06 perturbation theory for the electronic permittivity, at 0 K, in its magnetic order", "program": "dft", "known_error": "In our tests of this method on magnetic insulators in which HSE06 gave a value, most of them with a U, the electronic permittivity was typically 5% from the measured one (12 crystals, whose mean errors reached 10%), and the static one typically 7% (15, many measured at room temperature, whose mean errors reached 21%)."}, "notes": ["Perturbation theory here doesn't take r²SCAN with spin, so the electronic permittivity is HSE06's, on the same structure.", "The indices and the reflectance, at normal incidence, hold well below the gap and above the vibrations, and the polarisability is by Clausius and Mossotti's relation. A single permittivity is a mean over directions, and the single index and the reflectance follow from the mean electronic permittivity. The principal indices are listed lowest first, and the birefringence is their spread.", "Tensors have x along a and y in the plane of a and b, and a Born tensor is that of the atom at its site's listed position, with a row for each direction of the field.", "The listed frequencies are harmonic, at Γ and transverse, with each degenerate set given once. Stability away from Γ wasn't calculated.", "The remaining notes are on the crystal's structure and ground state.", "In our tests on five chlorides and bromides, the gap in r²SCAN with a U was up to 1.5 eV too narrow. We have tested no fluoride, whose gap may be several eV too narrow.", "r²SCAN+U can choose the wrong magnetic order, or give one to a crystal that really has none."], "caution": "The crystal's structure or ground state is in some doubt; see the notes after the results.", "structure": {"cell": {"a": 5.007, "c": 13.29}, "sites": [["Ga", "3a", 0, 0, 0], ["V", "3b", 0, 0, 0.5], ["F", "18f", 0.005, 0.3834, 0.7486]], "relaxed_in": "r²SCAN+U (U = 1 eV on V)", "starting_structure": "a calculated one from the Alexandria database"}, "values": {"static_permittivity": 6.1, "electronic_permittivity": 2.3, "ionic_permittivity": 3.8, "refractive_index": 1.52, "principal_refractive_indices": [1.514, 1.514, 1.523], "birefringence": 0.009, "reflectance_below_the_gap": 0.042, "electronic_polarisability_Å3_per_formula_unit": 6.94, "static_permittivity_tensor": [[5.79, 0, 0], [0, 5.79, 0], [0, 0, 6.73]], "electronic_permittivity_tensor": [[2.29, 0, 0], [0, 2.29, 0], [0, 0, 2.32]], "born_charges_e": [{"site": "Ga", "mean": 3.42, "tensor": [[3.36, 0.42, 0], [-0.42, 3.36, 0], [0, 0, 3.54]]}, {"site": "V", "mean": 3.47, "tensor": [[3.41, -0.31, 0], [0.31, 3.41, 0], [0, 0, 3.6]]}, {"site": "F", "mean": -1.15, "tensor": [[-1.42, -0.35, 0.62], [-0.31, -0.84, 0.3], [0.63, 0.29, -1.19]]}], "infrared_active_frequencies_cm-1": [179, 228, 232, 245, 399, 401, 529, 541], "permittivity_that_each_adds": [0.5, 1.02, 0.01, 0.84, 0.0, 0.3, 0.44, 0.7], "other_optical_frequencies_cm-1": [138, 232, 291, 321, 382, 651], "highest_polar_longitudinal_frequency_cm-1": 686}, "ground_state": {"method": "r²SCAN+U", "program": "dft", "energy_above_hull_meV_per_atom": 0, "magnetic_order": "ferromagnetic", "kind_of_order_is_decided_in_this_method": false}, "notes_on_the_results": {"notes": ["Of the 3.80 that the ions add to the mean permittivity, 1.02 comes from the vibration at 228 cm⁻¹ (kinetic energy 66% F, 24% Ga and 11% V), 0.84 from that at 245 cm⁻¹ (43% F, 36% Ga and 21% V) and 0.70 from that at 541 cm⁻¹ (83% F and 13% V). The lowest vibration that adds 0.1 or more is at 179 cm⁻¹ (95% F), and adds 0.50. The polar vibrations' mean frequency, weighted by what each adds and taken over inverse squares, is 263 cm⁻¹.", "The lowest optical vibration's kinetic energy is 100% F, and the highest one's 100% F.", "The structure's symmetry forbids piezoelectricity.", "For comparison, the crystal was relaxed again and calculated wholly in PBEsol, with a U of 2.4 eV on V. Its volume there is 1.8% larger. Its gap on the k-mesh is then 1.86 eV. That gives a mean electronic permittivity of 2.56 and a static one of 6.61, with the lowest vibration at 123 cm⁻¹. That relaxation, and any run in PBEsol with phonons or Berry phases, count in this record's times, but not in its values.", "The remaining notes are on the crystal's structure and ground state.", "The magnetic order is undecided, since the lowest states are too close to rank with confidence."]}, "run_times": {"this_property": ["r²SCAN+U finite-difference Γ-point phonons with their ground state (8 atoms, 162 k-points, spin-polarised): 60 s on 16 vCPUs (Intel Xeon).", "r²SCAN+U single point with Berry-phase polarisation (8 atoms, 6×6×6 k-mesh, spin-polarised): 10 s on 4 vCPUs (Intel Xeon).", "r²SCAN+U single point with Berry-phase polarisation, 8 runs (8 atoms, 6×6×6 k-mesh, spin-polarised): 9 to 22 s each on 16 vCPUs, summing to 2.1 min.", "HSE06 single point (8 atoms, 4×4×4 k-mesh, spin-polarised): 65 s on 16 vCPUs (Intel Xeon).", "HSE06 DFPT permittivity and Born charges with their ground state (8 atoms, 4×4×4 k-mesh, further k-points of its own for the field's response, spin-polarised): 2.9 min on 16 vCPUs (Intel Xeon).", "PBEsol+U single point, 5 runs (8 atoms, spin-polarised): from 6 s (98 k-points) to 14 s (432 k-points) on 4 vCPUs (AMD EPYC), summing to 39 s.", "PBEsol+U search for the lowest filling of the orbitals, 2 runs (8 atoms, 3×3×3 k-mesh, spin-polarised, light settings): 3 to 11 s each on 4 vCPUs (AMD EPYC).", "PBEsol+U relaxation (8 atoms, 98 k-points, spin-polarised, 7 steps): 14 s on 4 vCPUs (AMD EPYC).", "PBEsol+U single point with band energies, 2 runs (8 atoms, 432 k-points, spin-polarised): 10 s (bands at 11 k-points) and 14 s (bands at 91 k-points) on 4 vCPUs (AMD EPYC).", "PBEsol+U DFPT Γ-point phonons, permittivity and Born charges with their ground state (8 atoms, 162 k-points, further k-points of its own for the field's response, spin-polarised): 39 s on 16 vCPUs (Intel Xeon).", "Together these used 2.2 vCPU-hours."]}}